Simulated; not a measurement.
{"formula": "PbCu2F6", "space_group": "C2/m", "property": "magnetic ground state among collinear orders", "method": {"name": "r²SCAN", "program": "dft", "known_error": "On insulators without a U in our tests, it told rightly whether a magnet has a net moment or is an antiferromagnet in 124 of 135, missed measured ordered moments by 0.4 μB on average, and gave an order to 9 of 22 that really have none. Its competing phases and elements may have used any of our builds. Put on one zero, their energies agreed within 0.13 meV per atom in nine of ten, but about one magnetic run in fifty ended in another state."}, "notes": ["The moments are spins alone, and a site's is that within a sphere whose radius is about 0.4 of its atom's shortest bond.", "A label such as F2 counts that element's sites, in the structure's order.", "The values with spin–orbit coupling rest on a further run, with no atom moved and the spins started along c. All the others leave it out."], "caution": "Some of these results are doubtful; see the notes after them.", "structure": {"cell": {"a": 5.692, "b": 8.813, "c": 5.241, "beta": 94.43}, "sites": [["Pb", "2a", 0, 0, 0], ["Cu", "4h", 0, 0.3315, 0.5], ["F", "4i", 0.3714, 0, 0.2939], ["F", "8j", 0.1612, 0.1867, 0.7146]], "relaxed_in": "r²SCAN", "starting_structure": "a calculated one from the Alexandria database"}, "values": {"magnetic_order": "antiferromagnetic", "kind_of_order_is_decided_in_this_method": true, "net_moment_μB_per_formula_unit": 0.0, "site_moments_μB": {"Cu": [0.77, -0.77], "F2": [0.06, -0.06]}, "with_spin_orbit": {"sizes_of_spin_moments_μB": {"Cu": 0.77}}, "without_it_on_the_same_k_points": {"sizes_of_spin_moments_μB": {"Cu": 0.77}}, "list_of_orders_from_another_structure_or_filling": [{"order": "spins opposed in 2/3 of the Cu–Cu pairs at 3.10 Å and all at 5.13 Å", "energy_meV_per_magnetic_atom": -15.0}, {"order": "parallel spins", "energy_meV_per_magnetic_atom": 0}, {"order": "spins opposed in 1/3 of the Cu–Cu pairs at 3.10 Å and all at 5.13 Å", "energy_meV_per_magnetic_atom": 7.4}, {"order": "the ground state's order (spins opposed in 1/3 of the Cu–Cu pairs at 3.10 Å and none at 5.13 Å)", "energy_meV_per_magnetic_atom": 7.4}, {"order": "spins opposed in all of the Cu–Cu pairs at 3.10 Å and none at 5.13 Å", "energy_meV_per_magnetic_atom": 95}]}, "ground_state": {"method": "r²SCAN", "program": "dft", "energy_above_hull_meV_per_atom": 31}, "notes_on_the_results": {"notes": ["By their coarse meshes of k-points, the list's energies can be several meV off.", "The runs in the list of orders had another structure, spin state or filling of the orbitals than the ground state, so their energies don't measure the coupling of its spins.", "The crystal's relaxation began in space group P-31m with 9 atoms in the primitive cell, and didn't keep that symmetry.", "Spins are opposed in all of the Cu–Cu pairs at 2.97 Å and in none at 3.19 Å. The spins form (010) layers 1.4 to 3.0 Å apart, two up and two down.", "This is the lowest state found from 13 collinear starts. The list's distances and energies, per Cu, are from rougher runs with fewer k-points, on the structure to which parallel spins first relaxed. With the two compared states relaxed and with the full k-points, this state lies 4.3 meV per Cu below parallel spins. The order that is lowest in the list was relaxed too, and ended clearly higher. The list leaves out further states, from +9.4 up. In the list, the states at 0 and +95 are metals.", "This order ends lower than in the list, after a relaxation that strains the crystal by up to 8.2% and shifts atoms by up to 0.13 Å.", "Parallel spins gain 250 meV per Cu on leaving the crystal's symmetry, under which the electrons share a degenerate level's orbitals equally. That comes from filling some of those orbitals rather than others, together with the distortion, and mostly from the filling if the atoms hardly move. The comparison of the orders allows for it.", "Without a U, the gap in r²SCAN of a compound with moments on an open d shell can be several times too narrow."]}}